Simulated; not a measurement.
{"formula": "Zn2TeSe", "space_group": "Cm", "property": "point defect", "of": {"defect": "F on Se's site", "site": ["Se", "2a", 0.1819, 0, 0.0543]}, "method": {"name": "HSE06 supercell at one k-point, with the atoms held where r²SCAN+rVV10 left them after a search in PBEsol, and corrected for its size", "program": "VASP 6.6.1, with our DFT code for the band gap and the permittivities, and pydefect 0.10.1 for the correction", "known_error": "Twenty donors' levels were 0.13 eV from measured ones on average, but the eight deeper than 0.1 eV were 0.3 off and the worst 1.2."}, "notes": ["Charges from +1 to −1 were calculated, in a supercell of 48 atoms whose images lie 11.0 Å apart. There, at one mean-value k-point, away from Γ, VASP relaxed twelve defect structures with PBEsol, and then, with r²SCAN+rVV10, the best at each charge that the defect held. A relaxation stops, often at its first step in the second functional, once it is predicted to gain under 4 meV more in the first or 8 meV in the second, and that gain is counted. One that runs out of steps may have up to 50 meV left. The size correction (after Kumagai and Oba) uses a static permittivity of 9.9 to 10.1 by axis. Of two sites it is on the one that is lowest at a charge of +1, by 0.10 eV in PBEsol. Its other charges were started only there, and on another site its levels may differ.", "Only the nearest neighbours are listed, so longer bonds may be left out.", "The remaining notes are on the crystal's structure and ground state.", "The gap in r²SCAN+rVV10 is typically 20 to 30% too narrow, by our tests.", "With spin–orbit coupling a gap in r²SCAN+rVV10 is usually too narrow, so it needn't be nearer the real one than the gap without."], "caution": "Some of these results are doubtful; see the notes after them.", "structure": {"cell": {"a": 13.736, "b": 4.154, "c": 7.17, "beta": 100.22}, "sites": [["Zn", "2a", 0, 0, 0], ["Zn", "2a", 0.2363, 0, 0.7482], ["Zn", "2a", 0.4827, 0, 0.4668], ["Zn", "2a", 0.7463, 0, 0.2215], ["Te", "2a", 0.4301, 0, 0.8009], ["Te", "2a", 0.6761, 0, 0.54], ["Se", "2a", 0.1819, 0, 0.0543], ["Se", "2a", 0.9276, 0, 0.2906]], "relaxed_in": "r²SCAN+rVV10", "starting_structure": "a calculated one from the Alexandria database"}, "values": {"host_band_gap_eV": 2.1, "stable_charges": [1, -1], "transition_levels": [{"charges": "+1/-1", "above_valence_band_eV": 1.47, "below_conduction_band_eV": 0.63}]}, "ground_state": {"method": "r²SCAN+rVV10", "program": "our DFT code", "energy_above_hull_meV_per_atom": 18, "magnetic_order": "none"}, "notes_on_the_results": {"notes": ["VASP then ran HSE06 on three of the defect's structures and on the perfect cell, with the atoms held. Those are the states that were stable in r²SCAN or might become so, and the hybrid hasn't tested any other charge. The valence-band top is the perfect cell's highest level, moved by r²SCAN's step from its k-point to the true top, and the gap of 2.1 eV is HSE06's by our DFT code. These values leave out spin–orbit coupling, which narrows the ground state's gap by 0.17 eV.", "As the Fermi level rises through the gap, the defect's charge goes from +1 to −1. (+1/−1) lies 1.47 eV above the valence-band top and 0.63 eV below the conduction-band bottom. It takes more than one electron at once (negative U), and there the charge 0 lies 0.47 eV higher.", "Counting from the valence-band top, the study from r²SCAN+rVV10's energies, in the same gap, has (+1/−1) at 1.30 eV.", "At a charge of +1, it has 2 Zn at 1.99 Å, where Se had 4 Zn at 2.44 to 2.48 Å (of which 2 Zn are now 3.53 to 3.59 Å away), and lies 0.7 Å off the site. At a charge of −1, it has 2 Zn at 2.00 Å, where Se had 4 Zn at 2.44 to 2.48 Å (of which 2 Zn are now 2.86 to 3.10 Å away), and lies 1.2 Å off the site, and 2 Zn atoms have moved 0.7 to 0.8 Å towards the defect's site.", "Another form of this crystal is 4 meV per atom lower, so this one may be unstable to a distortion that this supercell can't hold."]}, "run_times": {"this_property": ["Our DFT code, r²SCAN single point, 2 runs (8 atoms): 9 s (60 k-points) and 20 s (192 k-points) on 4 vCPUs (AMD EPYC).", "Our DFT code, r²SCAN single point with band energies, 4 runs (8 atoms): from 11 s (60 k-points, bands at 15 k-points) to 27 s (60 k-points, bands at 108 k-points) on 4 vCPUs (AMD EPYC), summing to 63 s.", "Our DFT code, HSE06 single point with band energies (8 atoms, 64 k-points, bands at 1 k-point): 72 s on 16 vCPUs (AMD EPYC).", "Our DFT code, r²SCAN DFPT Γ-point phonons, permittivity and Born charges with their ground state (8 atoms, 80 k-points, 480-point k-mesh for the density and further k-points of its own for the field's response): 2.2 min on 16 vCPUs (AMD EPYC).", "pydefect, finite-size charge corrections, 13 runs: 2 to 4 s each on 4 vCPUs, summing to 31 s.", "Its runs, timed or not, include those on the perfect crystal, and the semilocal search for the defect's structures."]}}